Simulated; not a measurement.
{"formula": "VCr3Pd12", "space_group": "P4/mmm", "property": "electric field gradients and quadrupole couplings", "method": {"name": "r²SCAN", "program": "our DFT code", "known_error": "In our tests on 74 crystals, none a known magnet or with a U, 83 quadrupole couplings lay typically 10% from the measured ones, but small ones can be far off, and in four salts with nearly degenerate d orbitals Fe's Mössbauer splittings were mostly 1.6 to 3 times too large."}, "notes": ["The gradients are for atoms at rest. Vzz is the tensor's principal value of largest size. A coupling is the size of eQVzz/h, for the isotope's tabulated quadrupole moment Q (Stone, IAEA, INDC(NDS)-0833, 2021). A site's number counts its element's sites in the structure's order.", "The gradients are those of the magnetic state, whose order, uneven filling of the orbitals or slight distortion can give a site a gradient or an asymmetry that the structure's symmetry forbids. Where it makes a site's atoms differ, the largest is given. An NQR line leaves out the hyperfine field of that order, which would split it.", "The remaining notes are on the crystal's structure and ground state.", "r²SCAN can give a metal moments that are too large, or that the real one lacks, and can choose the wrong order."], "caution": "Some of these results are doubtful; see the notes after them.", "structure": {"cell": {"a": 3.886, "c": 15.595}, "sites": [["V", "1a", 0, 0, 0], ["Cr", "1b", 0, 0, 0.5], ["Cr", "2g", 0, 0, 0.2502], ["Pd", "1c", 0.5, 0.5, 0], ["Pd", "1d", 0.5, 0.5, 0.5], ["Pd", "2h", 0.5, 0.5, 0.2487], ["Pd", "4i", 0, 0.5, 0.1224], ["Pd", "4i", 0, 0.5, 0.3748]], "relaxed_in": "r²SCAN", "starting_structure": "a calculated one from the Alexandria database"}, "values": {"sites": {"V": {"Vzz_1e21_V_per_m2": -0.98, "asymmetry": 0.0, "Vzz_axis": "along c", "isotope": "51V", "quadrupole_coupling_size_MHz": 1.24, "highest_NQR_line_MHz": 0.265}, "Cr1": {"Vzz_1e21_V_per_m2": 0.51, "asymmetry": 0.0, "isotope": "53Cr", "quadrupole_coupling_size_MHz": 1.86, "highest_NQR_line_MHz": 0.931}, "Cr2": {"Vzz_1e21_V_per_m2": -0.64, "asymmetry": 0.0, "isotope": "53Cr", "quadrupole_coupling_size_MHz": 2.34, "highest_NQR_line_MHz": 1.17}, "Pd1": {"Vzz_1e21_V_per_m2": -6.22, "asymmetry": 0.0, "isotope": "105Pd", "quadrupole_coupling_size_MHz": 99.3, "highest_NQR_line_MHz": 29.8}, "Pd2": {"Vzz_1e21_V_per_m2": -4.43, "asymmetry": 0.0, "isotope": "105Pd", "quadrupole_coupling_size_MHz": 70.8, "highest_NQR_line_MHz": 21.2}, "Pd3": {"Vzz_1e21_V_per_m2": -4.11, "asymmetry": 0.0, "isotope": "105Pd", "quadrupole_coupling_size_MHz": 65.5, "highest_NQR_line_MHz": 19.7}, "Pd4": {"Vzz_1e21_V_per_m2": -5.14, "asymmetry": 0.09, "isotope": "105Pd", "quadrupole_coupling_size_MHz": 82.1, "highest_NQR_line_MHz": 24.6}, "Pd5": {"Vzz_1e21_V_per_m2": -4.13, "asymmetry": 0.13, "isotope": "105Pd", "quadrupole_coupling_size_MHz": 65.9, "highest_NQR_line_MHz": 19.7}}}, "ground_state": {"method": "r²SCAN", "program": "our DFT code", "energy_above_hull_meV_per_atom": 0, "magnetic_order": "antiferromagnetic"}, "notes_on_the_results": {"notes": ["At V, a coarser mesh of k-points changes the gradient by 9%.", "By Löwdin's projections, V's d orbitals hold 3.68 electrons, and dxy + dx²−y² − (dxz + dyz)/2 − dz² is −0.06, with z along the axis of Vzz. These counts move charge from anions to cations, so they compare only between sites with like neighbours, and to about 0.03 electron. A positive imbalance makes Vzz more positive, but uneven p orbitals, which aren't counted, often outweigh it.", "The gradient at Pd1, Pd2, Pd3, Pd4 and Pd5 is what is left of large parts that cancel. In our repeats of gradients over 0.3 × 10²¹ V/m² that passed our other checks, our DFT code's and VASP's sizes differed by over a quarter at 3 of 36 sites of Pd and 12 of 55 of Pt.", "At Cr1, Cr2, Pd1, Pd2, Pd3, Pd4 and Pd5, a coarser mesh of k-points may change the gradient by up to a quarter, or by 0.04 × 10²¹ V/m² where it is small."]}, "run_times": {"this_property": ["Our DFT code, r²SCAN single point with electric field gradients, 2 runs (32 atoms, spin-polarised): 1.9 min (128 k-points) and 3.6 min (256 k-points) on 16 vCPUs (AMD EPYC).", "Our DFT code, r²SCAN single point (32 atoms, 384 k-points, spin-polarised): 5.0 min on 16 vCPUs (AMD EPYC).", "Together these used 2.8 vCPU-hours."]}}